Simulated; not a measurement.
{"formula": "C9H19BN4O5", "space_group": "Cc", "property": "relaxed structure and formation energy", "method": {"name": "r²SCAN+rVV10", "program": "dft", "known_error": "On molecular and organic crystals with hydrogen in our tests, none with a Hubbard U, it put 14 formation energies 0.1 eV per atom below their measured enthalpies, and made volumes 5% too small, on average. Its competing phases and elements may have used any of our builds. Put on one zero, their energies agreed within 0.13 meV per atom in nine of ten, but about one magnetic run in fifty ended in another state."}, "notes": ["The hull is built from a list of measured and predicted phases of these elements, in the same method. Most of those were relaxed by a learned potential and then loosely by DFT, which in a few left the potential's cell as it was.", "The formation energy leaves out zero-point energy, which matters with so much hydrogen, and in our tests those of compounds rich in N–H bonds lay 0.06 to 0.19 eV per atom below their measured enthalpies.", "The cohesive energy is relative to free atoms, and not to free molecules.", "An organic compound can lie far above the hull and still keep, since its bonds change only over high barriers.", "The groups are judged by their atoms' distances, and leave out bonds to metals.", "A label such as C1 counts that element's sites, in the structure's order.", "The formation energy is relative to graphite, H₂ molecules, α-rhombohedral B, O₂ molecules and N₂ molecules.", "Our list of phases has no other structure of this formula, so none was compared.", "In a crystal of molecules, the gap in r²SCAN+rVV10 was typically 35 to 45% narrower than by G₀W₀ in our tests."], "structure": {"cell": {"a": 8.326, "b": 14.86, "c": 9.477, "beta": 97.36}, "sites": [["C", "4a", 0, 0.0568, 0], ["C", "4a", 0.0441, 0.3482, 0.5963], ["C", "4a", 0.0574, 0.3756, 0.4434], ["C", "4a", 0.2082, 0.2164, 0.5699], ["C", "4a", 0.2223, 0.2436, 0.4169], ["C", "4a", 0.2428, 0.1594, 0.3309], ["C", "4a", 0.3361, 0.3562, 0.6534], ["C", "4a", 0.3514, 0.3843, 0.5011], ["C", "4a", 0.4064, 0.0729, 0.8851], ["H", "4a", 0.0119, 0.0362, 0.8918], ["H", "4a", 0.0346, 0.4078, 0.662], ["H", "4a", 0.0647, 0.2417, 0.9344], ["H", "4a", 0.1071, 0.0951, 0.0417], ["H", "4a", 0.1009, 0.1748, 0.5742], ["H", "4a", 0.1503, 0.1101, 0.3485], ["H", "4a", 0.2063, 0.3123, 0.9757], ["H", "4a", 0.1818, 0.2792, 0.7672], ["H", "4a", 0.2164, 0.4598, 0.0347], ["H", "4a", 0.2326, 0.1759, 0.2185], ["H", "4a", 0.3181, 0.1814, 0.6156], ["H", "4a", 0.3025, 0.1178, 0.88], ["H", "4a", 0.3222, 0.4153, 0.7194], ["H", "4a", 0.3621, 0.1307, 0.3648], ["H", "4a", 0.3896, 0.0166, 0.9558], ["H", "4a", 0.4178, 0.0467, 0.7797], ["H", "4a", 0.4411, 0.3166, 0.6965], ["H", "4a", 0.4398, 0.1958, 0.0991], ["H", "4a", 0.489, 0.5027, 0.5654], ["B", "4a", 0.2336, 0.378, 0.2132], ["O", "4a", 0.0885, 0.3197, 0.2163], ["O", "4a", 0.177, 0.2572, 0.9181], ["O", "4a", 0.2164, 0.46, 0.3001], ["O", "4a", 0.2518, 0.3996, 0.0708], ["O", "4a", 0.3804, 0.327, 0.273], ["N", "4a", 0.0733, 0.2927, 0.3602], ["N", "4a", 0.1912, 0.2982, 0.656], ["N", "4a", 0.2024, 0.4346, 0.4448], ["N", "4a", 0.3682, 0.3014, 0.4175]], "relaxed_in": "r²SCAN+rVV10", "before_relaxation": {"source": "a measured one from the Crystallography Open Database", "space_group": "Cc", "cell": {"a": 8.57, "b": 14.922, "c": 9.629, "beta": 96.43}, "sites": [["C", "4a", 0, 0.057, 0], ["C", "4a", 0.0586, 0.348, 0.6079], ["C", "4a", 0.0686, 0.3745, 0.456], ["C", "4a", 0.2179, 0.216, 0.5789], ["C", "4a", 0.229, 0.2426, 0.4268], ["C", "4a", 0.2467, 0.158, 0.3418], ["C", "4a", 0.3445, 0.3562, 0.6573], ["C", "4a", 0.3549, 0.3837, 0.5053], ["C", "4a", 0.421, 0.0741, 0.9015], ["H", "4a", 0.0099, 0.0406, 0.9029], ["H", "4a", 0.0474, 0.4024, 0.6647], ["H", "4a", 0.0841, 0.251, 0.9289], ["H", "4a", 0.0939, 0.0898, 0.0388], ["H", "4a", 0.1255, 0.1769, 0.5843], ["H", "4a", 0.163, 0.1157, 0.3574], ["H", "4a", 0.2008, 0.309, 0.9812], ["H", "4a", 0.2098, 0.2819, 0.7405], ["H", "4a", 0.2391, 0.4446, 0.0616], ["H", "4a", 0.2396, 0.1734, 0.2423], ["H", "4a", 0.3131, 0.1822, 0.6159], ["H", "4a", 0.3299, 0.1141, 0.898], ["H", "4a", 0.3365, 0.4103, 0.7156], ["H", "4a", 0.349, 0.1305, 0.3709], ["H", "4a", 0.4065, 0.0236, 0.9638], ["H", "4a", 0.4315, 0.0516, 0.8074], ["H", "4a", 0.4404, 0.323, 0.6938], ["H", "4a", 0.4652, 0.1902, 0.1138], ["H", "4a", 0.4891, 0.4975, 0.5551], ["B", "4a", 0.2362, 0.3759, 0.2238], ["O", "4a", 0.0958, 0.3175, 0.231], ["O", "4a", 0.1786, 0.2578, 0.9222], ["O", "4a", 0.221, 0.4585, 0.3094], ["O", "4a", 0.2508, 0.3966, 0.0825], ["O", "4a", 0.3797, 0.3255, 0.2791], ["N", "4a", 0.083, 0.2907, 0.3748], ["N", "4a", 0.2031, 0.2982, 0.6641], ["N", "4a", 0.2093, 0.4339, 0.454], ["N", "4a", 0.3716, 0.3003, 0.4232]]}}, "values": {"formation_energy_eV_per_atom": -0.366, "energy_above_hull_meV_per_atom": 266, "cohesive_energy_eV_per_atom": 4.4, "band_gap_eV": 4.57, "gap_is_direct": false, "least_direct_gap_eV": 4.61, "density_g_per_cm3": 1.57, "volume_Å3_per_atom": 7.65, "magnetic_order": "none", "covalent_groups_of_non_metals_per_formula_unit": {"C9H17BN4O4": 1, "H2O": 1}, "dimensions_of_bonding": 0, "is_polar": true, "nearest_neighbours_Å": {"H–O": 0.99, "C–H": 1.09, "H–N": 1.1, "B–O": 1.41, "O–N": 1.44, "C–N": 1.48}, "neighbours": {"C1, C6 and C9": "3 H at 1.09 Å and 1 C at 1.51 to 1.52 Å", "C2, C4 and C7": "2 H at 1.09 Å (111° apart), 1 N at 1.48 Å and 1 C at 1.52 Å (N–C–C 109 to 110°)", "C3, C5 and C8": "2 N at 1.48 to 1.49 Å and 2 C at 1.51 to 1.52 Å", "H1, H2, H4, H5, H6, H10, H11, H12, H13, H14, H15, H16, H17, H18 and H19": "1 C at 1.09 Å", "H3": "1 O at 0.99 Å, facing 1 N at 1.75 Å (O–H···N 164°)", "H7": "1 O at 1.00 Å, facing 1 O at 1.60 Å (O–H···O 179°)", "H8": "1 N at 1.10 Å, facing 1 O at 1.47 Å (N–H···O 177°)", "H9": "1 O at 0.99 Å, facing 1 N at 1.78 Å (O–H···N 164°)", "B": "4 O (1 at 1.41 and 3 at 1.49 Å)", "O1, O3 and O5": "1 N at 1.44 Å and 1 B at 1.49 Å (N–O–B 110°)", "O2": "2 H at 0.99 and 1.00 Å (106° apart)", "O4": "1 H at 0.99 Å and 1 B at 1.41 Å", "N1, N3 and N4": "1 O at 1.44 Å and 2 C at 1.48 to 1.49 Å", "N2": "1 H at 1.10 Å and 3 C at 1.48 Å"}, "lowest_mixture_of_other_formulas": [{"formula": "NH3·H2O", "space_group": "Pbca", "share_of_atoms": 0.614, "formation_energy_eV_per_atom": -0.675}, {"formula": "C", "share_of_atoms": 0.237}, {"formula": "NH4B3O5", "space_group": "C2/c", "share_of_atoms": 0.114, "formation_energy_eV_per_atom": -1.793, "structure_is_from": "the Materials Project"}, {"formula": "NH3", "space_group": "P2_13", "share_of_atoms": 0.035, "formation_energy_eV_per_atom": -0.365, "structure_is_from": "the Materials Project"}], "energy_above_that_mixture_meV_per_atom": 266}, "measured": ["Measured at 100 K: a = 8.570 Å, b = 14.922 Å, c = 9.629 Å and β = 96.43° (Golovanov et al., The Journal of organic chemistry, 2015; COD 4031129). The relaxed volume is 5.0% smaller. In the measured cell, the relaxed fractional coordinates put every atom but H within 0.10 Å of its measured place, and every H within 0.42 Å. A measured place of H is often rough, above all where it was found with X-rays, which hardly see H and put it too near the atom that it is bonded to."], "notes_on_the_results": {"notes": ["DFT reaches this structure both by itself and after a learned potential has taken the relaxation's first steps. No distortion of lower symmetry was looked for, except any that an order of spins or orbitals brings, so the crystal may be unstable against one.", "The strongest bonds, judged by their lengths, form separate C₉H₁₇BO₄N₄ and H₂O groups, and the shortest contact between those is H–O at 1.47 Å. Between atoms other than H it is O–N at 2.58 Å.", "No moments survive from a start with parallel spins.", "The band gap is indirect, from the zone-boundary point k = (0, 1, 0) to a point near k = (0.08, 0, −0.33). The least direct gap lies at a point near k = (0.08, 0, −0.33). Here k is in the reciprocal axes of the conventional cell."]}, "run_times": {"relaxation_and_ground_state": ["The learned potential PET-MAD, first guess at the structure, which DFT may not use (76 atoms): 63 s on 4 vCPUs (AMD EPYC).", "r²SCAN+rVV10 single point, 2 runs (76 atoms, 3×3×3 k-mesh, spin-polarised): 27 to 42 s each on 16 vCPUs (Intel Xeon).", "r²SCAN+rVV10 relaxation, 3 runs (76 atoms): from 28 s (3×3×3 k-mesh, 10 steps) to 60 s (12 k-points, 9 steps) on 16 vCPUs, summing to 2.3 min.", "r²SCAN+rVV10 single point with band energies, 3 runs (76 atoms, 3×3×3 k-mesh): from 27 s (bands at 10 k-points) to 72 s (bands at 54 k-points) on 16 vCPUs (Intel Xeon), summing to 2.4 min.", "Together these used 97 vCPU-minutes."]}}